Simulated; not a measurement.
{"formula": "Mg2PSe", "space_group": "R3m", "property": "effective masses", "method": {"name": "r²SCAN without spin–orbit coupling or phonons, as the bare bands' conductivity masses, averaged over each edge's carriers at 300 K", "program": "The DFT code and BoltzTraP2 26.3.1", "known_error": "In our tests against HSE06 with spin–orbit coupling, r²SCAN's mean masses were 8% off for the electrons of 12 semiconductors and 13% off for the holes of nine, which were mostly too light."}, "notes": ["A carrier's mass is the harmonic mean over directions.", "The distance to the next band is the least at one k-point, among the states within 0.1 eV of the edge.", "Spin–orbit coupling splits a degenerate valence top, and can make the holes' density-of-states mass lighter.", "Values are capped at 50 mₑ. A heavier mass is only rough, and the interpolation's noise can make it far too light.", "Coordinates of k are in the reciprocal axes of the conventional cell."], "structure": {"cell": {"a": 3.98, "c": 34.365}, "sites": [["Mg", "3a", 0, 0, 0], ["Mg", "3a", 0, 0, 0.0933], ["Mg", "3a", 0, 0, 0.2423], ["Mg", "3a", 0, 0, 0.501], ["P", "3a", 0, 0, 0.8], ["P", "3a", 0, 0, 0.8686], ["Se", "3a", 0, 0, 0.3796], ["Se", "3a", 0, 0, 0.6218]], "relaxed_in": "r²SCAN", "starting_structure": "a calculated one from the Alexandria database"}, "values": {"electron_mass_mₑ": 0.21, "electron_masses_by_direction_mₑ": {"in the ab plane": 0.27, "along c": 0.15}, "electron_density_of_states_mass_mₑ": 0.21, "effective_density_of_conduction_states_at_300_K_per_cm3": 2.5e+18, "conduction_bottom_at": "zone-boundary point k = (0, 0, 1.5)", "distance_to_the_next_conduction_band_eV": 0.78, "hole_mass_mₑ": 1.1, "hole_masses_by_direction_mₑ": {"in the ab plane": 0.72, "along c": "over 50"}, "hole_density_of_states_mass_mₑ": 2.7, "effective_density_of_valence_states_at_300_K_per_cm3": 1.1e+20, "valence_top_at": "zone-boundary point k = (0, 0, 1.5)", "distance_to_the_next_valence_band_eV": 0.0}, "ground_state": {"method": "r²SCAN", "program": "dft", "energy_above_hull_meV_per_atom": 93, "magnetic_order": "none"}, "notes_on_the_results": {"notes": ["Holes, whose edge lies at the zone-boundary point k = (0, 0, 1.5): 0.72 mₑ in the ab plane and 120 along c, with a harmonic mean of 1.07. Their density-of-states mass, with all bands and valleys, is 2.74 mₑ. Two bands meet at the edge, to within 5 meV.", "The remaining notes are on the crystal's structure and ground state.", "At its size, the gap in r²SCAN is typically 20 to 40% too narrow, by our tests, and can be under half the real one."]}, "run_times": {"this_property": ["r²SCAN single point with band energies, 2 runs (8 atoms, 169 k-points): 10 s (bands at 49 k-points) and 15 s (bands at 115 k-points) on 4 vCPUs (AMD EPYC).", "r²SCAN single point with band energies, 4 runs (8 atoms, 169 k-points): from 10 s to 11 s (both of those: bands at 320 k-points) on 16 vCPUs (AMD EPYC), summing to 43 s.", "BoltzTraP2, band interpolation and Boltzmann transport (8 atoms, 3 bands, 473 irreducible k-points): 22 s on 4 vCPUs (AMD EPYC).", "Together these used 15 vCPU-minutes."]}}